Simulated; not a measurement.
{"formula": "SrAgGe", "space_group": "P-6m2", "property": "optical response and colour of a metal", "method": {"name": "r²SCAN", "program": "dft", "known_error": "In our tests on 21 metals, its reflectance near 633 nm missed the measured one by 4 percentage points in the median, but by 19 to 28 in copper, TiN and AuAl₂, and in an earlier test by 38 in VN."}, "notes": ["The spectrum is that of independent particles, without local fields or spin–orbit coupling. The free electrons' damping isn't calculated, but taken as 0.1 eV. The transitions between bands are smeared by 0.1 eV, and their lifetimes, which would smooth peaks and dips, are left out.", "r²SCAN puts the filled d bands of Ag too high, so any transitions from them begin too low, in a true metal by some tenths of an eV.", "The lowest plasmon is taken as the first energy at which ε₁ rises through zero with an ε₂ under 2, or under 5 if that zero is sharp. The strongest peak of energy loss can lie far higher."], "caution": "The crystal's structure or ground state is in some doubt; see the notes after the results.", "structure": {"cell": {"a": 4.639, "c": 4}, "sites": [["Sr", "1a", 0, 0, 0], ["Ag", "1d", "1/3", "2/3", 0.5], ["Ge", "1f", "2/3", "1/3", 0.5]], "relaxed_in": "r²SCAN", "starting_structure": "a calculated one from the Alexandria database"}, "values": {"unscreened_plasma_energy_of_free_electrons_eV": 4.46, "least_unscreened_plasma_energy_over_polarisations_eV": 3.67, "polarisation_of_plasmon_and_onset": "along c", "lowest_plasmon_eV": 2.18, "interband_onset_eV": null, "width_of_clear_window_above_plasmon_eV": 0.0, "reflectance_percent": {"450 nm": 48, "550 nm": 43, "633 nm": 53, "650 nm": 52}, "permittivity_at_633_nm": {"ε1": 16, "ε2": 15}, "dip_in_reflectance": {"wavelength_nm": 550, "reflectance_percent": 43}, "interband_ε2": {"0.5 eV": 13, "0.75 eV": 18, "1 eV": 11, "1.25 eV": 2.9, "1.5 eV": 1.8, "2 eV": 18, "3 eV": 6.3, "5 eV": 5.0}, "colour_CIELAB": {"L*": 74, "a*": 5, "b*": 0, "C*": 5}, "sunlight_absorbed_by_an_opaque_piece_percent": 46, "daylight_through_a_10_nm_film_percent": 43, "width_of_hyperbolic_range_eV": 0.57, "absorption_of_a_small_sphere_in_water_um2_per_um3": {"400 to 700 nm": 23, "700 to 1350 nm": 10}, "mean_interband_ε2_from_800_to_2500_nm": 9.5}, "ground_state": {"method": "r²SCAN", "program": "dft", "energy_above_hull_meV_per_atom": 31, "magnetic_order": "none"}, "notes_on_the_results": {"notes": ["A reflectance is a flat surface's at normal incidence, and the colour is that of its mirror reflection in daylight. They and ε are means over polarisations. The film is free-standing, and the sunlight is AM1.5G. The sphere is far smaller than the wavelength, and a value for a range is a mean over photon energy. The dip is the lowest clear local minimum from 390 to 750 nm, and its place is only rough.", "The crystal is so anisotropic that the film is calculated from the whole tensor of ε, and not from its mean. The film's value is the daylight that passes through flat grains which are much wider than the wavelength, averaged over all their orientations, for unpolarised light that falls face on. A single crystal 10 nm thick would pass 15 to 49%, depending on its orientation. A film whose grains are far smaller than its thickness would pass 28%, by Bruggeman's effective medium. We haven't tested either model of the grains against a measured film, and grains of a size between them can give a value outside both.", "The free electrons' plasma energy is 4.46 eV (3.7 across c and 5.7 along c). The plasmon is given for light polarised along c, where the crystal conducts best. With the transitions between bands, the lowest plasmon lies at 2.18 eV, where that polarisation's ε₁ rises through zero and ε₂, with the free electrons' part, is 1.3. By axis, the lowest plasmons are: 1.31 eV across c and 2.18 eV along c.", "Up to 8 eV, the mean ε₂ of the transitions between bands has local peaks of 22 at 2.2 eV and 8.8 at 4.1 eV. For light polarised along c, the ε₂ of the transitions between bands is already over 1 at 0.3 eV, the lowest energy that is looked at, so no onset is given. But it falls under 1 higher up. Counting only energies below 5 eV, it stays there longest from 1.46 eV, and that stretch ends at 1.70 eV. It is over 1 at the plasmon, so no clear window, in which it would stay under 1, opens there.", "At 633 nm, by axis, ε is 26 + 21i across c and −2.3 + 2.0i along c.", "Between 0.5 and 5 eV, a small sphere of it in water absorbs with its most prominent peak at 1.79 eV, where its cross-section for each volume is 32 μm² per μm³ and ε is −3.8 + 2.0i for the polarisation that absorbs most. By 5 eV that cross-section has risen further, to 82. The sphere's plasmon needs ε₁ near −3.5 and a small ε₂.", "From 1.41 eV to 1.98 eV the crystal is hyperbolic: ε₁ is negative for one polarisation and positive for another, and in both larger in size than ε₂. The loss matters least at 1.61 eV, where ε is 10 + 2.5i across c and −7.0 + 1.7i along c. Its lower end is set by the positive ε₁, and just beyond it ε is 3.1 + 3.1i across c. Its upper end is set by the positive ε₁, and just beyond it ε is 24 + 25i across c.", "The remaining notes are on the crystal's structure and ground state.", "Another structure of this formula, one built by analogy with a form of EuAuGe, in space group Imm2, lies 27 meV per atom below the crystal."]}, "run_times": {"this_property": ["r²SCAN single point with independent-particle optics (3 atoms, 1,100 k-points, 49 bands, k·p interpolation between the k-points): 31 s on 4 vCPUs (AMD EPYC)."]}}